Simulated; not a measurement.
{"formula": "Pd5Pt6Ag", "space_group": "Immm", "property": "relaxed structure and formation energy", "method": {"name": "r²SCAN", "program": "dft", "known_error": "On alloys and other crystals with few anions or none in our tests, it missed measured formation enthalpies by 0.05 eV per atom and volumes by 1.5% on average. Its competing phases and elements may have used any of our builds. Put on one zero, their energies agreed within 0.13 meV per atom in nine of ten, but about one magnetic run in fifty ended in another state."}, "notes": ["A learned potential took the relaxation's first steps, and DFT finished it. No distortion of lower symmetry was looked for, except any that an order of spins or orbitals brings, so the crystal may be unstable against one.", "The values with spin–orbit coupling rest on a further run, with no atom moved and the spins started along c. All the others leave it out.", "The hull is built from a list of measured and predicted phases of these elements, in the same method. Most of those were relaxed by a learned potential and then loosely by DFT, which in a few left the potential's cell as it was.", "In our tests the cohesive energies of 22 transition metals missed by 0.4 eV per atom on average, and a compound carries its elements' errors in proportion.", "The states at the Fermi level are averaged over about 0.1 eV.", "A label such as Pd1 counts that element's sites, in the structure's order.", "The formation energy is relative to fcc Pd (ferromagnetic in r²SCAN, unlike the real metal; the moments lower that metal by about 10 meV per Pd atom), fcc Pt and fcc Ag.", "Our list of phases has no other structure of this formula, so none was compared."], "caution": "Some of these results are doubtful; see the notes after them.", "structure": {"cell": {"a": 3.919, "b": 7.956, "c": 11.727}, "sites": [["Pd", "2a", 0, 0, 0], ["Pd", "4i", 0, 0, 0.3354], ["Pd", "4j", 0.5, 0, 0.1677], ["Pt", "4h", 0, 0.2555, 0.5], ["Pt", "8l", 0, 0.247, 0.1677], ["Ag", "2d", 0.5, 0, 0.5]], "relaxed_in": "r²SCAN", "before_relaxation": {"source": "a calculated one from the Alexandria database", "space_group": "Immm", "cell": {"a": 3.954, "b": 8.001, "c": 11.852}, "sites": [["Pd", "2a", 0, 0, 0], ["Pd", "4i", 0, 0, 0.3351], ["Pd", "4j", 0.5, 0, 0.1674], ["Pt", "4h", 0, 0.2553, 0.5], ["Pt", "8l", 0, 0.2472, 0.1677], ["Ag", "2d", 0.5, 0, 0.5]]}}, "values": {"formation_energy_eV_per_atom": -0.022, "energy_above_hull_meV_per_atom": 24, "cohesive_energy_eV_per_atom": 4.81, "band_gap_eV": 0.0, "states_at_fermi_level_per_eV_per_atom": 1.57, "unenhanced_sommerfeld_coefficient_mJ_per_K2_per_mol_of_atoms": 3.69, "density_g_per_cm3": 16.45, "volume_Å3_per_atom": 15.23, "magnetic_order": "ferromagnetic", "kind_of_order_is_decided_in_this_method": false, "formation_energy_with_spin_orbit_eV_per_atom": -0.026, "band_gap_with_spin_orbit_eV": 0.0, "dimensions_of_bonding": 3, "is_polar": false, "nearest_neighbours_Å": {"Pd–Ag": 2.75, "Pt–Pt": 2.75, "Pd–Pt": 2.76}, "neighbours": {"Pd1": "8 Pt (4 at 2.76 and 4 at 2.78 Å) and 4 Pd at 2.78 Å [cuboctahedron]", "Pd2": "2 Ag at 2.75 Å, 2 Pd at 2.78 Å and 8 Pt (2 at 2.78, 2 at 2.80 and 4 at 2.81 Å) [cuboctahedron]", "Pd3": "8 Pt (6 at 2.77 and 2 at 2.79 Å) and 4 Pd at 2.78 Å [cuboctahedron]", "Pt1": "6 Pd (2 at 2.76, 2 at 2.77 and 2 at 2.80 Å), 4 Pt at 2.78 Å and 2 Ag at 2.82 Å [cuboctahedron]", "Pt2": "4 Pt (2 at 2.75 and 2 at 2.78 Å), 7 Pd at 2.77 to 2.81 Å and 1 Ag at 2.81 Å [cuboctahedron]", "Ag": "4 Pd at 2.75 Å and 8 Pt (4 at 2.81 and 4 at 2.82 Å) [cuboctahedron]"}, "shortest_distances_of_other_pairs_Å": {"Ag–Ag": 3.92}, "lowest_mixture_of_other_formulas": [{"formula": "Pd3Pt5", "space_group": "R-3m", "share_of_atoms": 0.667, "formation_energy_eV_per_atom": -0.036, "structure_is_from": "Alexandria"}, {"formula": "Pd2PtAg", "space_group": "Cmmm", "share_of_atoms": 0.333, "formation_energy_eV_per_atom": -0.066, "structure_is_from": "OQMD"}], "energy_above_that_mixture_meV_per_atom": 24}, "notes_on_the_results": {"notes": ["The magnetic order is undecided, since the lowest states are too close to rank with confidence. DFT often gives a metal weak moments that the real one lacks, so this one's may not be real.", "Its states at the Fermi level have no value with spin–orbit coupling, since the ground state and the further runs with it and without it don't all have the same net moment, which may or may not be the coupling's doing."]}, "run_times": {"relaxation_and_ground_state": ["The learned potential PET-MAD, first guess at the structure, which DFT may not use (12 atoms): 12 s on 4 vCPUs (Intel Xeon).", "r²SCAN single point, 5 runs (12 atoms): from 11 s (189 k-points, light settings) to 36 s (189 k-points, spin-polarised, light settings) on 4 vCPUs (AMD EPYC), summing to 1.8 min.", "r²SCAN single point, 15 runs: from 9 s (12 atoms, 300 k-points, spin-polarised, light settings) to 75 s (24 atoms, 144 k-points, spin-polarised, light settings) on 16 vCPUs, summing to 7.5 min.", "r²SCAN relaxation, 3 runs (12 atoms, 5 steps): from 13 s (540 k-points) to 45 s (540 k-points, spin-polarised) on 16 vCPUs (AMD EPYC), summing to 87 s.", "r²SCAN single point with band energies (12 atoms, 540 k-points, bands at 192 k-points, spin-polarised): 41 s on 16 vCPUs (AMD EPYC).", "r²SCAN single point with density of states, 2 runs (12 atoms, 128 k-points, 1,024-point k-mesh for the density of states, spin-polarised): 24 to 29 s each on 16 vCPUs (AMD EPYC).", "r²SCAN+SOC single point with density of states (12 atoms, 128 k-points, 1,024-point k-mesh for the density of states): 63 s on 16 vCPUs (AMD EPYC).", "Together these used 3.2 vCPU-hours."]}}